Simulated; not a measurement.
{"formula": "LaY3O6", "space_group": "Ia-3", "property": "barrier to an ion's migration", "of": {"ion": "O", "charge": -2, "mechanism": "vacancy", "path": "the easiest"}, "method": {"name": "HSE06 in a supercell, on paths from nudged elastic bands in the learned potential PET-MAD", "program": "The DFT code, with UPET 0.3.1 and ASE 3.30 for the paths", "known_error": "In our tests on 21 barriers of charged defects in insulators, nearly all of them vacancies, HSE06 missed the measured one by 0.16 eV on average and was too low in 17, where r²SCAN missed by 0.13 eV."}, "notes": ["The barrier is the least energy, above the lowest form of one isolated vacancy, at which the hops that were found join into an endless path. The energy to make the vacancy, its binding to other defects, and zero-point motion are left out.", "The supercell has 80 atoms and repeats every 10.8 Å, with the crystal's lattice held. The vacancy is made by removing O²⁻, against a uniform background charge, so no polaron goes with it. The lattice is r²SCAN's, and HSE06's own could give another barrier. The potential has no notion of charge, so its own energies may be those of another charge.", "The potential's own values come from structures that the learned potential PET-MAD relaxed and DFT didn't. The potential was trained on r²SCAN, and has no notion of charge.", "HSE06 samples the supercell's whole zone with one special k-point.", "Fixed settings of the search for hops, unless a run says otherwise: BFGS relaxes the defect's forms to 0.015 eV/Å or for 150 steps, whichever comes first. A band starts with 5 to 9 images between its ends, and has springs of 1 eV/Å² and the improved tangent. FIRE moves it to 0.3 eV/Å or for 25 steps, and then, with its top image climbing and looser limits for the others, to 0.04 eV/Å or for 80 steps. A band that passes a resting place is split there. A top image that hasn't settled is then moved on its own, by BFGS. A hop is given up if its ends relax to other places, if over 0.12 eV/Å is left on its top image, or if an atom jumps over 2.2 Å between images. In a larger cell BFGS relaxes each form and saddle to 0.01 eV/Å or for 110 steps, with a saddle kept from moving along its band. Any band still running 120 minutes into the search is stopped, and so is any relaxation at 180 minutes.", "Fixed settings of DFT's correction of a hop: it takes up to 10 quasi-Newton steps, which start from the potential's force constants and move no atom over 0.2 Å. They end once the next is predicted to change the energy by under 0.02 eV, or 0.06 after the last that is allowed, and that change is added. A saddle whose first forces reach 0.15 eV/Å (rms) is also tested by a step off it, if any step is left. HSE06 takes its own such steps after the semilocal functional's, from that one's geometry and force constants wherever it has settled the cell.", "The remaining notes are on the crystal's structure and ground state.", "The gap in r²SCAN is typically 20 to 30% too narrow, by our tests."], "caution": "Some of these results are doubtful; see the notes after them.", "values": {"barrier_eV": 0.69, "path_crosses_the_crystal": "in all three directions", "hops_calculated_in_DFT": [{"between": "two O sites", "length_Å": 2.89, "saddle_above_the_lowest_form_eV": 0.69}], "neighbours_of_the_moving_ion": {"at_the_limiting_saddle": "2 Y at 2.09 to 2.13 Å and 2 La at 3.00 to 3.19 Å", "nearest_other_atom_there": "O at 2.89 Å", "nearest_Y_there_had_they_not_moved": "1.74 to 1.89 Å", "nearest_Y_when_it_is_on_its_lattice_site": "3 at 2.25 to 2.40 Å"}, "by_the_learned_potential_alone": {"barrier_without_size_correction_eV": 0.82, "energies_along_the_limiting_hop_without_size_correction_eV": [0.0, 0.22, 0.62, 0.82, 0.63, 0.23, 0.01], "limiting_hop_bows_by_Å": 0.3}}, "structure": {"cell": {"a": 10.801}, "sites": [["La", "8a", 0, 0, 0], ["Y", "24d", 0.2787, 0, 0.25], ["O", "48e", 0.1046, 0.1466, 0.6312]], "relaxed_in": "r²SCAN", "starting_structure": "an ordered model of a disordered alloy, made by putting other elements into a structure from the Materials Project or the Crystallography Open Database and relaxing it with the learned potential PET-OMat"}, "ground_state": {"method": "r²SCAN", "program": "dft", "energy_above_hull_meV_per_atom": 26, "magnetic_order": "none"}, "notes_on_the_results": {"notes": ["The path also needs 1 other kind of hop, with a lower saddle, which this calculation left to the potential.", "The barrier isn't corrected for the strain between the defect and its periodic copies, which is often worth 0.1 eV. The potential's correction, from a cell of 320 atoms (18.7 Å), wasn't applied, since its energies, on structures that it relaxed and DFT didn't, shift there against each other by up to 0.12 eV, which for an anion's vacancy may come from a change of its charge in the potential, and not from strain. By a sum over point charges, the charge's interaction with its copies makes the barrier too high by about 0.4 eV divided by the static permittivity, which wasn't calculated.", "For comparison, r²SCAN by the DFT code puts the limiting saddle 0.71 eV above the same form of the vacancy, in the same supercell, where HSE06 has 0.69.", "On the vacancy as r²SCAN had relaxed it, HSE06 found forces of 0.09 eV/Å (rms), and took 1 step, which moved atoms by up to 0.03 Å. On the saddle as r²SCAN had relaxed it, HSE06 found forces of 0.05 eV/Å (rms), so small that the gain from relaxing was only estimated.", "In the supercell the potential has 0.82 eV for the saddle that limits its own easiest path, and on the same structures, with no atom moved, a second potential, PET-OMat, has 0.96 eV.", "The search follows a limited number of forms and hops, and can miss a lower path. Of 8 candidate hops, 6 were followed to a saddle."]}, "run_times": {"this_property": ["HSE06 single point, 4 runs: from 22 s (40 atoms, 2×2×2 k-mesh) to 67 s (79 atoms, 1 k-point, charged cell) on 16 vCPUs (AMD EPYC), summing to 3.4 min.", "r²SCAN single point, 6 runs: from 14 s (40 atoms, 2×2×2 k-mesh) to 33 s (79 atoms, 1 k-point, charged cell) on 4 vCPUs (AMD EPYC), summing to 2.8 min.", "The learned potential PET-MAD, relaxations and nudged elastic bands for a vacancy's hops (79 atoms, at least 6 paths, minima and saddles relaxed again with 319 atoms): 6.5 min on 16 vCPUs (AMD EPYC).", "The learned potential PET-MAD, finite-difference Hessian to precondition DFT's steps, 2 runs (79 atoms): 1.9 min each on 4 vCPUs (AMD EPYC).", "Together these used 3.1 vCPU-hours."]}}